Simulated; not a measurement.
{"formula": "EuGa2Br8", "space_group": "C2/m", "property": "relaxed structure and formation energy", "method": {"name": "r²SCAN+rVV10", "program": "dft", "known_error": "On crystals of molecules or chains in our tests, it missed measured formation enthalpies by 0.07 eV per atom and volumes by 3% on average. Its competing phases and elements may have used any of our builds. Put on one zero, their energies agreed within 0.13 meV per atom in nine of ten, but about one magnetic run in fifty ended in another state."}, "notes": ["A learned potential took the relaxation's first steps, and DFT finished it. No distortion of lower symmetry was looked for, except any that an order of spins or orbitals brings, so the crystal may be unstable against one.", "The hull is built from a list of measured and predicted phases of these elements, in the same method. Most of those were relaxed by a learned potential and then loosely by DFT, which in a few left the potential's cell as it was.", "A label such as Br1 counts that element's sites, in the structure's order.", "Our list of phases has no other structure of this formula, so none was compared.", "r²SCAN can make the volume of a compound of divalent Eu 5% too small.", "r²SCAN+rVV10 can choose the wrong magnetic order, or give one to a crystal that really has none."], "caution": "Some of these results are doubtful; see the notes after them.", "values": {"formation_energy_eV_per_atom": -1.29, "energy_above_hull_meV_per_atom": 8, "cohesive_energy_eV_per_atom": 3.14, "band_gap_eV": 0.46, "gap_is_direct": true, "least_direct_gap_eV": 0.46, "density_g_per_cm3": 4.17, "volume_Å3_per_atom": 33.66, "magnetic_order": "ferromagnetic", "kind_of_order_is_decided_in_this_method": false, "net_moment_μB_per_formula_unit": 7.0, "dimensions_of_bonding": 1, "is_polar": false, "nearest_neighbours_Å": {"Ga–Br": 2.3, "Eu–Br": 2.98}, "neighbours": {"Eu": "6 Br (2 at 2.98 and 4 at 3.07 Å) [EuBr₆ octahedron, angles 74 to 106°]", "Ga": "4 Br (1 at 2.30, 2 at 2.36 and 1 at 2.37 Å) [GaBr₄ tetrahedron, angles 103 to 115°]", "Br1": "1 Ga at 2.37 Å and 1 Eu at 2.98 Å", "Br2": "1 Ga at 2.30 Å", "Br3": "1 Ga at 2.36 Å and 1 Eu at 3.07 Å"}, "shortest_distances_of_other_pairs_Å": {"Eu–Ga": 3.89}, "lowest_mixture_of_other_formulas": [{"formula": "GaBr3", "space_group": "P2_1/c", "share_of_atoms": 0.727, "formation_energy_eV_per_atom": -0.912, "structure_is_from": "the Materials Project"}, {"formula": "EuBr2", "space_group": "P4/n", "share_of_atoms": 0.273, "formation_energy_eV_per_atom": -2.329, "structure_is_from": "the Materials Project"}], "energy_above_that_mixture_meV_per_atom": 8}, "structure": {"cell": {"a": 13.364, "b": 8.057, "c": 7.052, "beta": 102.78}, "sites": [["Eu", "2a", 0, 0, 0], ["Ga", "4i", 0.1999, 0, 0.6737], ["Br", "4i", 0.1821, 0, 0.3325], ["Br", "4i", 0.3748, 0, 0.7937], ["Br", "8j", 0.1125, 0.2287, 0.768]], "relaxed_in": "r²SCAN+rVV10", "before_relaxation": {"source": "a guess, made by putting other elements into another crystal's structure, and relaxing or resizing it with learned potentials", "space_group": "C2/m", "cell": {"a": 13.247, "b": 10.317, "c": 6.722, "beta": 98.74}, "sites": [["Eu", "2a", 0, 0, 0], ["Ga", "4i", 0.2047, 0, 0.668], ["Br", "4i", 0.1958, 0, 0.3135], ["Br", "4i", 0.3707, 0, 0.8235], ["Br", "8j", 0.1138, 0.1836, 0.763]]}}, "notes_on_the_results": {"notes": ["The crystal's relaxation moved far from the starting structure.", "Through its 6 Br, Eu shares edges with 2 Ga, and corners with 2 Ga. Through its 4 Br, Ga shares an edge with 1 Eu, and a corner with 1 Eu.", "The strongest bonds, judged by their lengths, form chains, and the shortest contact between those is Br–Br at 3.70 Å.", "The formation energy is relative to distorted bcc Eu (antiferromagnetic in r²SCAN+rVV10), α-Ga and solid Br₂.", "The magnetic order is undecided, since the lowest states are too close to rank with confidence. The spins lie 7.1 Å or more apart and hardly couple, so they would be paramagnetic at all but the lowest temperatures.", "The band gap is direct, at Γ. Both edges of the gap belong to the majority spin. r²SCAN puts europium's filled 4f states too high, so the real gap may be much wider than r²SCAN's."]}, "run_times": {"relaxation_and_ground_state": ["The learned potential PET-OMat, first guess at the structure, which DFT may not use (11 atoms): 12 s on 4 vCPUs (AMD EPYC).", "r²SCAN+rVV10 single point, 2 runs (11 atoms, spin-polarised): 20 s (36 k-points, light settings) and 22 s (24 k-points) on 4 vCPUs (Intel Xeon).", "r²SCAN+rVV10 single point, 15 runs (spin-polarised): from 4 s (11 atoms, 48 k-points, light settings) to 48 s (22 atoms, 24 k-points, light settings) on 16 vCPUs, summing to 3.5 min.", "r²SCAN+rVV10 relaxation, 5 runs (spin-polarised): from 8 s (11 atoms, 50 k-points, 2 steps) to 63 s (22 atoms, 72 k-points, 2 steps) on 16 vCPUs, summing to 2.2 min.", "r²SCAN+rVV10 single point with band energies, 2 runs (11 atoms, 144 k-points, spin-polarised): 18 s (bands at 15 k-points) and 22 s (bands at 116 k-points) on 16 vCPUs.", "Together these used 1.7 vCPU-hours."]}}